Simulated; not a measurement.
{"formula": "Mg2HgZn2Se5", "space_group": "I-4m2", "property": "refractive index and optical absorption", "method": {"name": "r²SCAN+rVV10 by independent particles, moved to HSE06's gap, without excitons, local fields, phonons or spin–orbit coupling", "program": "dft", "known_error": "In our tests on 54 crystals with direct gaps over 1.2 eV, it missed the refractive index measured below the gap by 3% on average, while Abbe numbers were about a quarter too high, and absorption near the edge was often only half the measured."}, "notes": ["If p, d or f levels of Hg form a band edge, spin–orbit coupling mixes them, which can shrink the spread between polarisations.", "The onsets share the error of HSE06's gap. In our tests on 150 semiconductors to which it gave 1 to 4 eV, HSE06 missed the measured gap by 0.3 eV on average, and was up to about 1 eV too narrow in ionic ones.", "The remaining notes are on the crystal's structure and ground state.", "The gap in r²SCAN+rVV10 is typically 20 to 30% too narrow, by our tests."], "caution": "Some of these results are doubtful; see the notes after them.", "values": {"refractive_index_at_long_wavelengths": 2.43, "electronic_permittivity": 5.91, "refractive_index_at_589_nm": 2.74, "refractive_index_at_589_nm_by_polarisation": {"across c": 2.76, "along c": 2.69}, "birefringence_at_long_wavelengths": 0.002, "birefringence_at_589_nm": 0.071, "abbe_number": null, "onset_of_direct_absorption_at_1_per_μm_eV": 1.96, "onset_above_band_gap_eV": 0.04, "onset_of_direct_absorption_at_10_per_μm_eV": 2.88, "direct_absorption_at_589_nm_per_μm": 2.4, "efficiency_of_an_ideal_solar_cell_0.5_μm_thick_by_direct_absorption_percent": 22.7}, "structure": {"cell": {"a": 4.123, "c": 29.508}, "sites": [["Mg", "4e", 0, 0, 0.1988], ["Hg", "2a", 0, 0, 0], ["Zn", "4e", 0, 0, 0.3985], ["Se", "2c", 0, 0.5, 0.25], ["Se", "4f", 0, 0.5, 0.0562], ["Se", "4f", 0, 0.5, 0.6476]], "relaxed_in": "r²SCAN+rVV10", "starting_structure": "a calculated one, made by putting other elements into a structure from the Materials Project or the Crystallography Open Database and relaxing it with the learned potential PET-OMat"}, "ground_state": {"method": "r²SCAN+rVV10", "program": "dft", "energy_above_hull_meV_per_atom": 29, "magnetic_order": "none"}, "notes_on_the_results": {"notes": ["Every transition is moved up by 0.51 eV, which makes the least direct gap 1.92 eV, as in HSE06. That is also its band gap.", "The transition across r²SCAN+rVV10's least direct gap, at Γ, is allowed: its Kane energy 2|p|²/m is 5.3 eV, as a mean over polarisations (8.0 across c and 0.00 along c). That is summed over the 2 transitions within about 0.03 eV of the lowest.", "Some polarisation reaches 1 per μm at 1.94 eV, and at 2.21 eV all of them do, a spread of 0.27 eV. By axis, it is first reached at 1.94 eV across c and 2.21 eV along c.", "Up to 9 eV, the mean ε₂, smoothed, has peaks of 3.3 at 3.4 eV and 9.5 at 6.4 eV.", "Light of 589 nm lies above the direct gap, so the index there is the real part of a complex one, which we haven't tested and which can change fast with the wavelength. The mean index rises by 0.0559 from 656 to 486 nm, for an Abbe number of 31.1, which doesn't count, since the crystal absorbs at or near those wavelengths.", "Sunlight (AM1.5G) offers 16.4 mA/cm² above the band gap of 1.92 eV, of which a film 500 nm thick on a mirror, with no reflection at its front, absorbs 15.2. With only the radiative loss of a perfect absorber with that gap, a film's efficiency would be 22.7%.", "Spin–orbit coupling, which is left out, narrows the least direct gap by 0.11 eV, and may move the onsets by as much."]}, "run_times": {"this_property": ["HSE06 single point (10 atoms, 81 k-points): 40 s on 16 vCPUs (AMD EPYC).", "r²SCAN+rVV10 single point with independent-particle optics, 2 runs (10 atoms, 81 k-points): 27 s (1 k-point for the optics, 16 empty bands) and 2.4 min (47 empty bands) on 4 vCPUs (AMD EPYC).", "Together these used 22 vCPU-minutes."]}}